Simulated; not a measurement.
{"formula": "MgPdAl", "space_group": "Pbcm", "property": "orbital make-up of the electronic states", "method": {"name": "r²SCAN, with Löwdin's projections of the states", "program": "our DFT code", "known_error": "In our tests on 61 crystals, our DFT code and VASP agreed within 0.05 eV on a centre and 1 point on a share nine times in ten, but another choice of orbitals often changes a share by 10 to 60% of itself, and typically moves a centre by 0.1 eV, or by 0.3 for an early metal's d and 0.7 for a metal's p."}, "notes": ["Our DFT code projects the states on free atoms' orbitals, made orthogonal by Löwdin's method, and our own script averages over energy, so counts and shares are approximate.", "A shell's centre is the mean energy of the middle 80% of its filled states, over all its element's atoms, and its marks are the means around their 10% and 90% points. Its count includes its share of the bonds, so a formally empty shell has one too.", "Energies are from the Fermi level, and states are counted down to −12 eV, or −17 for Al 3p. A shell may have gaps between its marks, so its centre is a mean and needn't be a level. Weight in a distant band can pull a mark far out, and the centre too.", "Densities of states are of both spins, and are converged to about 5%, except beside narrow peaks and in dips. Those at the Fermi level are averaged over about 0.1 eV, so beside a steep edge they take in its tail.", "The rest of the states lies in shells that aren't named, such as most elements' outer s, or in no orbital, as between the atoms. Most metals' empty p shells aren't projected on, so their neighbours' counts and shares take in part of that weight."], "structure": {"cell": {"a": 5.184, "b": 7.497, "c": 5.28}, "sites": [["Mg", "4d", 0.1447, 0.1015, 0.25], ["Pd", "4d", 0.3524, 0.463, 0.25], ["Al", "4c", 0.643, 0.25, 0]], "relaxed_in": "r²SCAN", "starting_structure": "a guess, made by putting other elements into another crystal's structure, and relaxing or resizing it with learned potentials"}, "values": {"filled_shells": {"Pd 4d": {"electrons_per_atom": 9.5, "centre_eV": -3.75, "lower_mark_eV": -5.0, "upper_mark_eV": -2.3}, "Al 3p": {"electrons_per_atom": 2.7, "centre_eV": -3.37, "lower_mark_eV": -6.7, "upper_mark_eV": -0.5}}, "states_at_the_fermi_level_per_eV_per_atom": 0.25, "mean_states_per_eV_per_atom_in_ranges_from_the_fermi_level": {"−1.5 to 0 eV": 0.35, "−0.3 to 0 eV": 0.31, "0 to 0.3 eV": 0.22, "0 to 1.5 eV": 0.25}, "shares_at_the_fermi_level_percent": {"Al 3p": 48, "Pd 4d": 16, "the rest": 36}, "states_at_the_fermi_level_per_eV_per_atom_of_its_element": {"Pd 4d": 0.12, "Al 3p": 0.36}}, "ground_state": {"method": "r²SCAN", "program": "our DFT code", "energy_above_hull_meV_per_atom": 40, "magnetic_order": "none"}, "notes_on_the_results": {"notes": ["Within 1.5 eV of the Fermi level the density of states, per eV and atom and averaged over about 0.1 eV, is highest (0.46) at −0.40 eV. Within 1.5 eV of the Fermi level it is lowest (0.15) at +1.30 eV.", "The remaining notes are on the crystal's structure and ground state.", "Another structure of this formula, one from Alexandria in space group Imma, lies 21 meV per atom below the crystal."]}, "run_times": {"this_property": ["Our DFT code, r²SCAN single point with density of states (12 atoms, 245 k-points, 1,521-point k-mesh for the density of states): 33 s on 16 vCPUs (Intel Xeon)."]}}